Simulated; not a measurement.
{"formula": "Si2ON2", "space_group": "Cmc2_1", "property": "a dopant's or impurity's charge states, levels and formation energy", "of": {"defect": "Cl on O's site"}, "series": ["Guests on O's site in Si2ON2 (Cmc2_1)", "Cl on O's site in different crystals"], "results": {"r²SCAN": {"method": {"name": "r²SCAN supercell at one k-point, searched from several starting structures in PBEsol, corrected for its size, and set against HSE06's band edges, with the energies of the states that are stable or nearly so from a larger supercell of 160 atoms", "program": "VASP 6.6.1 for the supercells and the alignment of the band edges, and our DFT code for the host's permittivities, gap in HSE06 and competing phases, with our own scripts for the search, the relaxations and the size correction", "known_error": "As it's run here, 16 levels of single donors were 0.12 eV from measured ones on average, or 39% of their mean depth. It gave no value for 4 more, which may be the harder ones. The tests of the method as it's run here weren't blind: the calculation, and our rules for which values count, were refined after results on those cases had been seen, though nothing was fitted to them. With earlier builds and no larger supercell, a blind test missed our pass mark on 20 donors, whose depths were 0.15 eV from measured ones on average (75% of the mean depth). Formation energies were checked only for 8 interstitial 3d metals in Si, and were 0.43 eV (16%) from measured ones on average, and mostly too low.", "formation_energies": "They are VASP's, all lowered by 0.15 eV, which is our DFT code's difference from it on single points at a charge of +1, each with its own elements. That is because VASP's PAW files here are lighter."}, "values": {"host_band_gap_in_HSE06_eV": 6.62, "stable_charges": [1, -1], "further_charges_may_be_stable": true, "transition_levels": [{"charges": "+1/-1", "above_valence_band_eV": 4.06, "below_conduction_band_eV": 2.55}], "formation_energy_with_fermi_level_at_valence_band_top_eV": {"+1": -1.22, "0": 3.72, "-1": 6.9}, "formation_energy_with_fermi_level_in_mid_gap_eV": 2.09, "growth_for_these_energies": {"favours_the_defect": "most", "chemical_potentials_from_elements_at_0_K_eV": {"Cl": -1.86, "O": -4.66}, "in_equilibrium_with": ["elemental Si", "solid Si₃N₄ from the Materials Project", "solid SiNCl from Alexandria"]}}, "bader_charges": {"method": "Bader's partition of r²SCAN's density in our DFT code, on VASP's structures and spins, in units of e. They are usually much smaller than formal charges.", "by_the_cell's_charge": {"+1": {"guest": -0.83, "atom_that_it_replaces": -1.7, "nearest_neighbours": [{"element": "Si", "count": 2, "mean_charge": 3.17, "in_the_perfect_crystal": 3.26}]}, "−1": {"guest": -0.78, "atom_that_it_replaces": -1.7, "nearest_neighbours": [{"element": "Si", "count": 4, "mean_charge": 2.81, "in_the_perfect_crystal": 3.26}, {"element": "O", "count": 1, "mean_charge": -1.7, "in_the_perfect_crystal": -1.7}, {"element": "N", "count": 4, "mean_charge": -2.4, "in_the_perfect_crystal": -2.41}]}, "−2": {"guest": -0.79, "atom_that_it_replaces": -1.7, "nearest_neighbours": [{"element": "Si", "count": 4, "mean_charge": 2.65, "in_the_perfect_crystal": 3.26}, {"element": "O", "count": 1, "mean_charge": -1.7, "in_the_perfect_crystal": -1.7}, {"element": "N", "count": 4, "mean_charge": -2.4, "in_the_perfect_crystal": -2.41}]}}}, "second_code": {"method": "Our DFT code repeated the stable states in r²SCAN as single points on VASP's structures and spins, with its own PAW files and its own energies of the elements. It then searched each for a lower electronic state, with the spin free and the atoms held. The structures, the band edges, any change in a larger supercell and any hydrogen-like estimate are taken from the first calculation, so those aren't checked.", "levels_above_valence_band": {"(+1/−1)": {"VASP_eV": 4.06, "dft_eV": 4.09, "difference_as_percent_of_the_gap": 0.4}}, "formation_energy_from_the_elements_in_mid_gap": {"VASP_eV": 5.04, "dft_eV": 4.89, "difference_as_percent": -2.9}, "search_by_charge": {"+1": "It found no state more than 0.05 eV lower.", "−1": "It found no state more than 0.05 eV lower.", "−2": "It found no state more than 0.05 eV lower."}}, "g0w0": {"method": "Our DFT code ran G₀W₀ from r²SCAN, without spin–orbit coupling, on the host's own cell, with a k-mesh of 3×3×3, and on the defect's closed shells, with the supercell's 80 sites and one k-point. A closed shell's quasiparticle gives the level with the atoms held, and our own code corrects that for the cell's size, taking its charge as a point. VASP's energy of the relaxation that follows is added where an electron leaves, and subtracted where one arrives. A level that takes several electrons at once is the mean of its steps. These levels weren't converged in the cell's size or checked against measurements, and a d or f level can depend strongly on the functional from which G₀W₀ starts.", "host's_gap_eV": 7.62, "levels": {"(+1/−1)": {"r²SCAN's_level_as_percent_of_HSE06's_gap": 61, "G₀W₀'s_level_above_its_valence_band_eV": 4.67, "as_percent_of_its_gap": 61, "steps": [{"from_charge": 1, "to_charge": 0, "G₀W₀'s_level_with_the_atoms_held_eV": 7.51, "r²SCAN's_relaxation_energy_eV": 1.74}, {"from_charge": -1, "to_charge": 0, "G₀W₀'s_level_with_the_atoms_held_eV": 1.97, "r²SCAN's_relaxation_energy_eV": 1.59}]}}}}, "HSE06": {"method": {"name": "HSE06 supercell at one k-point, with the atoms relaxed from where r²SCAN left them after a search in PBEsol, and corrected for its size, with r²SCAN's changes of energy in a larger supercell of 160 atoms", "program": "Our DFT code, after the semilocal runs in VASP 6.6.1, with our own scripts for the search, the relaxations and the size correction", "known_error": "As it's run here, 19 levels of single donors were 0.10 eV from measured ones on average, or 32% of their mean depth. It gave no value for 1 more, which may be the harder ones. The tests of the method as it's run here weren't blind: the calculation, and our rules for which values count, were refined after results on those cases had been seen, though nothing was fitted to them. With an earlier build of VASP, no larger supercell and the atoms held, a blind test missed our pass mark on 20 donors, whose depths were 0.13 eV from measured ones on average (59% of the mean depth)."}, "values": {"host_band_gap_eV": 6.6, "stable_charges": [1, -1], "further_charges_may_be_stable": true, "transition_levels": [{"charges": "+1/-1", "above_valence_band_eV": 4.03, "below_conduction_band_eV": 2.56}]}}, "DD-RSH-CAM": {"method": {"name": "DD-RSH-CAM supercell at one k-point, with the atoms relaxed from where r²SCAN left them after a search in PBEsol, and corrected for its size, with r²SCAN's changes of energy in a larger supercell of 160 atoms", "program": "Our DFT code, after the semilocal runs in VASP 6.6.1, with our own scripts for the search, the relaxations and the size correction", "known_error": "As it's run here, 20 levels of single donors were 0.15 eV from measured ones on average, or 50% of their mean depth, and mostly too deep. The tests of the method as it's run here weren't blind: the calculation, and our rules for which values count, were refined after results on those cases had been seen, though nothing was fitted to them. With an earlier build of VASP, no larger supercell and the atoms held, a blind test missed our pass mark on 17 donors, whose depths were 0.19 eV from measured ones on average (79% of the mean depth)."}, "values": {"host_band_gap_eV": 8.13, "stable_charges": [1, -1], "further_charges_may_be_stable": true, "transition_levels": [{"charges": "+1/-1", "above_valence_band_eV": 5.24, "below_conduction_band_eV": 2.89}]}}}, "agreement": "The functionals r²SCAN, HSE06 and DD-RSH-CAM agree that this defect can turn positive (a donor level) or negative (an acceptor level), and that it is stable at a charge of +1 and −1. A level counts here however deep it is, and needn't dope the crystal. Further charges may be stable in each. The one level that can be compared is (+1/−1): r²SCAN, HSE06 and DD-RSH-CAM put it 61%, 61% and 64% of the way up their gaps, and differ by 3% of the gap. These results aren't independent: the hybrids start from r²SCAN's structures and spins, or from each other's, and try no other charge, and r²SCAN takes HSE06's band edges.", "formation_energy_from_the_elements_in_mid_gap": {"about": "The guest comes from its element at 0 K, and any atom that it replaces returns to its own, so no compound limits their chemical potentials. The Fermi level is in the middle of HSE06's gap, and each method has its own lowest charge there. The elements have r²SCAN's structures and magnetic orders in each method, but for weak moments and moves worth under 0.05 eV, and any change that r²SCAN found in a larger supercell is added in each. Unless it's noted otherwise, the r²SCAN and rev-vdW-DF2 values are VASP's, shifted by our DFT code's difference from it on single points in r²SCAN. The HSE06 value comes from the same code and supercells as its levels, with no dispersion forces. The rev-vdW-DF2 value comes from single points in VASP on r²SCAN's structures and spins, at each charge within 0.5 eV of the lowest in r²SCAN. HSE06's and rev-vdW-DF2's formation energies haven't been checked against measurements.", "r²SCAN": {"program": "VASP, shifted towards our DFT code", "charge": 1, "energy_eV": 4.89}, "HSE06": {"program": "our DFT code", "charge": 1, "energy_eV": 5.0, "by_charge_with_fermi_level_at_valence_band_top_eV": {"+1": 1.71, "−1": 9.77}}, "rev-vdW-DF2": {"program": "VASP, shifted towards our DFT code", "charge": 1, "energy_eV": 4.71}, "agreement": {"on_the_sign": "they agree", "spread_eV": 0.29, "spread_as_percent_of_the_mean_size": 6}}, "explaining_quantities": {"about": "These are for the first supercell, and the charges that came out stable, except those whose energy is only an estimate. Each functional relaxes from the last one's structure, and stops once it's predicted to gain under 8 meV more (16 in r²SCAN, after its first step), so distances may be a few hundredths of an Å off its own minimum, or still the last one's. One k-point can split bonds that should be equal, by as much as 6% for a soft centre in a narrow gap, and so a splitting of that size doesn't show a real distortion. A guest's move off its site may be false too. Orbitals are Kohn–Sham ones at the supercell's one k-point, which misses the band edges, and count from that functional's own valence-band top with no correction for the cell's charge, so they aren't transition levels. The nearest atoms needn't all be bonded.", "host_band_edges_on_r²SCAN's_structure_with_the_mean_potentials_aligned": {"r²SCAN": {"valence_band_top_eV": 0.0, "conduction_band_bottom_eV": 5.63}, "HSE06": {"valence_band_top_eV": -0.72, "conduction_band_bottom_eV": 5.9}}, "host_static_permittivity_in_r²SCAN_principal_values": [5.4, 6.1, 6.5], "r²SCAN": {"moments_and_shares": "within VASP's atomic spheres", "nearest_atoms_of_the_replaced_atom_Å": {"Si": [1.62, 1.63]}, "by_charge": {"+1": {"no_atom_moved_in_this_functional": true, "nearest_atoms_Å": {"Si": [2.16, 2.16]}, "guest_off_its_site_Å": 0.62, "largest_move_of_a_host_atom_Å": 0.33, "the_cell's_moment_μB": 0, "highest_filled_orbital": {"eV": -0.19, "percent_on_the_guest": 0}, "lowest_empty_orbital": {"eV": 5.89, "percent_on_the_guest": 16}}, "-1": {"nearest_atoms_Å": {"Si": [2.44, 2.48, 2.93, 2.94], "O": [2.64], "N": [2.81, 2.83, 2.91, 2.92, 3.0, 3.0]}, "guest_off_its_site_Å": 1.87, "largest_move_of_a_host_atom_Å": 0.31, "the_cell's_moment_μB": 0, "highest_filled_orbital": {"eV": 1.24, "percent_on_the_guest": 42}, "lowest_empty_orbital": {"eV": 5.37, "percent_on_the_guest": 4}}, "-2": {"is_settled": false, "nearest_atoms_Å": {"Si": [2.44, 2.49, 2.93, 2.93], "O": [2.63], "N": [2.83, 2.83, 2.9, 2.92, 2.99, 2.99]}, "guest_off_its_site_Å": 1.9, "largest_move_of_a_host_atom_Å": 0.43, "the_cell's_moment_μB": 1, "moment_on_the_guest_μB": 0.01, "highest_filled_orbital": {"eV": 4.36, "percent_on_the_guest": 4}, "lowest_empty_orbital": {"eV": 5.64, "percent_on_the_guest": 3}}}}, "HSE06": {"moments_and_shares": "Hirshfeld's and Voronoi's, in our DFT code", "nearest_atoms_of_the_replaced_atom_Å": {"Si": [1.62, 1.62]}, "by_charge": {"+1": {"nearest_atoms_Å": {"Si": [2.18, 2.18]}, "guest_off_its_site_Å": 0.63, "largest_move_of_a_host_atom_Å": 0.35, "the_cell's_moment_μB": 0, "highest_filled_orbital": {"eV": -0.22, "percent_on_the_guest": 0}, "lowest_empty_orbital": {"eV": 6.84, "percent_on_the_guest": 23}}, "-1": {"nearest_atoms_Å": {"Si": [2.42, 2.45, 2.92, 2.94], "O": [2.69], "N": [2.78, 2.81, 2.93, 2.94, 3.02]}, "guest_off_its_site_Å": 1.83, "largest_move_of_a_host_atom_Å": 0.31, "the_cell's_moment_μB": 0, "highest_filled_orbital": {"eV": 1.4, "percent_on_the_guest": 29}, "lowest_empty_orbital": {"eV": 6.27, "percent_on_the_guest": 4}}, "-2": {"is_settled": false, "nearest_atoms_Å": {"Si": [2.41, 2.47, 2.92, 2.93], "O": [2.67], "N": [2.81, 2.82, 2.91, 2.94, 3.0, 3.0]}, "guest_off_its_site_Å": 1.87, "largest_move_of_a_host_atom_Å": 0.43, "the_cell's_moment_μB": 1, "moment_on_the_guest_μB": 0.03, "highest_filled_orbital": {"eV": 4.78, "percent_on_the_guest": 4}, "lowest_empty_orbital": {"eV": 6.51, "percent_on_the_guest": 4}}}}, "DD-RSH-CAM": {"moments_and_shares": "Hirshfeld's and Voronoi's, in our DFT code", "nearest_atoms_of_the_replaced_atom_Å": {"Si": [1.61, 1.61]}, "by_charge": {"+1": {"nearest_atoms_Å": {"Si": [2.17, 2.17]}, "guest_off_its_site_Å": 0.63, "largest_move_of_a_host_atom_Å": 0.37, "the_cell's_moment_μB": 0, "highest_filled_orbital": {"eV": -0.23, "percent_on_the_guest": 0}, "lowest_empty_orbital": {"eV": 8.55, "percent_on_the_guest": 3}}, "-1": {"nearest_atoms_Å": {"Si": [2.45, 2.47, 2.94, 2.95], "O": [2.67], "N": [2.81, 2.82, 2.88, 2.89, 3.05, 3.05]}, "guest_off_its_site_Å": 1.92, "largest_move_of_a_host_atom_Å": 0.28, "the_cell's_moment_μB": 0, "highest_filled_orbital": {"eV": 1.68, "percent_on_the_guest": 28}, "lowest_empty_orbital": {"eV": 8.01, "percent_on_the_guest": 4}}, "-2": {"is_settled": false, "nearest_atoms_Å": {"Si": [2.4, 2.52, 2.92, 2.94], "O": [2.7], "N": [2.81, 2.83, 2.89, 2.94]}, "guest_off_its_site_Å": 1.94, "largest_move_of_a_host_atom_Å": 0.43, "the_cell's_moment_μB": 1, "moment_on_the_guest_μB": 0.04, "highest_filled_orbital": {"eV": 5.16, "percent_on_the_guest": 4}, "lowest_empty_orbital": {"eV": 8.27, "percent_on_the_guest": 4}}, "-3": {"is_settled": false, "nearest_atoms_Å": {"Si": [2.44, 2.62, 2.87, 2.91], "O": [2.75], "N": [2.81, 2.82, 2.92, 2.94, 2.95, 3.0]}, "guest_off_its_site_Å": 1.97, "largest_move_of_a_host_atom_Å": 0.57, "the_cell's_moment_μB": 0, "highest_filled_orbital": {"eV": 4.85, "percent_on_the_guest": 3}, "lowest_empty_orbital": {"eV": 8.71, "percent_on_the_guest": 3}}}}}, "structure": {"host": {"relaxed_in": "r²SCAN", "relaxed_by": "our DFT code", "cell": {"a": 8.885, "b": 5.501, "c": 4.856}, "sites": [["Si", "8b", 0.1768, 0.1507, 0], ["O", "4a", 0, 0.2111, 0.0515], ["N", "8b", 0.2182, 0.1241, 0.6551]], "starting_structure": "a measured one from the Crystallography Open Database"}, "defect_in_r²SCAN": {"supercell_vectors_Å": [[8.885, -5.501, 0.0], [-8.885, -5.501, 0.0], [0.0, -5.501, -9.712]], "the_16_nearest_atoms_from_the_guest_by_charge_Å": {"+1": [["Si", 1.9, -0.94, -0.43], ["Si", -1.9, -0.94, -0.43], ["N", 2.74, 0.31, 0.35], ["N", -2.74, 0.31, 0.35], ["N", 1.91, -2.44, 0.34], ["N", -1.91, -2.44, 0.34], ["N", 2.05, -1.08, -2.09], ["N", -2.05, -1.08, -2.09], ["O", 0.0, 2.53, 2.23], ["Si", 2.95, 1.86, -0.43], ["Si", -2.96, 1.86, -0.43], ["N", 1.97, -1.05, 2.75], ["N", -1.98, -1.05, 2.75], ["Si", 2.96, 0.18, 2.06], ["Si", -2.96, 0.18, 2.06], ["Si", 1.57, -2.56, 2.03]], "-1": [["Si", 1.26, -2.06, 0.34], ["Si", -1.29, -2.09, 0.34], ["O", -0.01, 1.59, -2.11], ["N", 2.43, -0.91, 1.09], ["N", -2.44, -0.92, 1.08], ["N", 2.52, 0.54, -1.36], ["N", -2.53, 0.53, -1.36], ["Si", 2.85, 0.61, 0.34], ["Si", -2.86, 0.6, 0.34], ["N", -2.03, 1.9, 1.11], ["N", 2.02, 1.91, 1.11], ["N", 1.82, -2.23, -1.34], ["Si", 1.6, 1.78, -2.13], ["N", -1.85, -2.24, -1.34], ["Si", -1.61, 1.77, -2.12], ["O", -0.01, 1.47, 2.98]], "-2, not settled": [["Si", 1.14, -2.11, 0.43], ["Si", -1.19, -2.15, 0.36], ["O", -0.01, 1.57, -2.12], ["N", -2.43, -0.97, 1.08], ["N", 2.44, -0.94, 1.09], ["N", 2.52, 0.51, -1.35], ["N", -2.54, 0.49, -1.36], ["Si", 2.85, 0.57, 0.36], ["Si", -2.86, 0.54, 0.34], ["N", -2.05, 1.87, 1.12], ["N", 2.02, 1.88, 1.13], ["Si", 1.59, 1.74, -2.11], ["N", 1.82, -2.25, -1.3], ["Si", -1.62, 1.73, -2.12], ["N", -1.9, -2.28, -1.34], ["O", -0.01, 1.46, 2.99]]}}}, "notes": {"on all the methods": ["Charges from +1 to −3 were calculated, in a supercell of 80 atoms whose images lie 10.4 Å apart. There, at one mean-value k-point, away from Γ, VASP relaxed 62 defect structures with PBEsol, and then, with r²SCAN, the best at each charge that the defect held. A relaxation stops, often at its first step in the second functional, once it is predicted to gain under 4 meV more in the first or 8 meV in the second (16 after its first step), and that gain is counted. One that runs out of steps may have up to 50 meV left. The size correction (after Kumagai and Oba) uses a static permittivity of 5.4 to 6.5 by axis. Of the structures in PBEsol, 40 began from random distortions, at charges of +1, −1, −2 and −3. Where PBEsol left other forms near the best there, the lowest few were relaxed in r²SCAN too. Last, three in PBEsol began from the best structure of a nearby charge. That stage found no clearly lower state that is counted.", "Only the nearest neighbours are listed, so longer bonds may be left out.", "Every value leaves out spin–orbit coupling, which in r²SCAN hardly changes the host's gap.", "The host was relaxed with its symmetry kept. On a coarser k-mesh that both codes took, VASP's gap with the supercell's PAW files differs from our DFT code's in HSE06 by +0.005 eV (+0.1%), and in DD-RSH-CAM by +0.015 eV (+0.2%).", "DD-RSH-CAM's share of exact exchange comes from the electronic permittivity in r²SCAN, and wasn't made self-consistent. Fitted to the screening in the random-phase approximation on r²SCAN's bands, its inverse range is 1.41 Å⁻¹.", "The search can still miss a lower structure. In 91 settled defects of a random sample, twelve further random starting structures at each charge that they held lowered the least energy at some Fermi level by over 0.1 eV in 11, in r²SCAN's first supercell. The median of those falls was 0.4 eV (17% of the gap), and the largest 1.9 eV. Counting unstable charges too, 27 of 424 states fell by over 0.1 eV. This record's values include no such further random structures.", "To scale any error here, 0.1 eV is 1.5% of this crystal's gap in HSE06. The tests and other runs of ours that the methods' notes cite mostly used earlier builds of the programs."], "on r²SCAN": ["Aligned by the mean electrostatic potential, HSE06's valence-band top lies 0.72 eV below r²SCAN's, and its conduction-band bottom 0.27 eV above r²SCAN's, whose gap is 5.63 eV with the supercell's settings. Unless it is said below, a deep level stays put while those edges move, so its depth changes by that edge's shift.", "With r²SCAN, VASP also relaxed the states that are stable or nearly so in a larger supercell, of 160 atoms whose images lie 13.2 Å apart, and corrected them likewise. That changed their energies by 0.00 eV at +1, 0.00 eV at 0, 0.00 eV at −1 and +0.02 eV at −2. The results include those changes, while the structures and the relaxation that follows a capture are the first cell's. Any other charge takes the change of the nearest one that was repeated. Counting from the valence-band top, the first cell alone gave (+1/−1) at 4.06 eV; (−1/−2) at 6.32 eV. Not all of that is settled.", "The level (+1/−1) takes more than one electron at once (negative U), and there the charge 0 lies 0.88 eV higher.", "At a charge of +1, it has 2 Si at 2.16 Å, where O had 2 Si at 1.62 Å, and lies 0.6 Å off the site. At a charge of −1, it has 4 Si at 2.44 to 2.94 Å, 1 O at 2.64 Å and 4 N at 2.81 to 2.92 Å, where O had 2 Si at 1.62 Å and 2 N at 2.71 Å, and lies 1.9 Å off the site. At a charge of −2, with one unpaired electron and 43% of the atoms' spin on two Si, it has 4 Si at 2.44 to 2.93 Å, 1 O at 2.63 Å and 4 N at 2.83 to 2.92 Å, where O had 2 Si at 1.62 Å and 2 N at 2.71 Å, and lies 1.9 Å off the site.", "The following capture's numbers are only for information, and aren't settled, since the energy of one of its two charges isn't. At a charge of −2 the defect can capture a hole from the valence-band top, which frees 6.34 eV. The atoms then move, by 1.3 amu^½ Å in mass-weighted distance, and give 0.94 eV to phonons, so the emission peaks at 5.40 eV. Of that relaxation, 0.26 eV is the correction for the cell's size, mostly for the ions' polarisation beyond it. The motion and its forces are only those within the cell. By the forces that set off that motion, the phonons' mean energy is 86 meV, and so the Huang–Rhys factor is 11. That makes the band 0.67 eV wide at half its height in the cold, and 0.69 eV at 300 K. The two states' parabolas cross 7.8 eV up, which is the classical barrier to capture without light. Any error in HSE06's gap passes into these energies.", "A charge more negative than −1 would be unusual for this defect, and isn't counted. Its last electrons may be trapped on the host's atoms beside it. Whether a charge more negative than −1 is stable isn't known, since that turns on an energy that this method can't give.", "These numbers aren't settled, and are only for information. With the Fermi level at the valence-band top, the formation energy came out at 13.25 eV at a charge of −2 and 20.24 eV at −3. Counted from the valence-band top, the runs put the level (−1/−2) at 6.34 eV.", "Cl₂, N₂ and O₂ are taken as no richer than at 1000 K and 1 bar, and all else is at 0 K. With the Fermi level less than 1.22 eV above the valence-band top its energy is below zero, so it would form until it had pushed the Fermi level back.", "The supercell's shape and volume were held, and the strain around this Cl reaches its images, so the formation energies may be too high or too low.", "HSE06 often makes so wide a gap too narrow, by a few tenths of an eV or, in the widest, by over 2 eV, so levels may lie further from one edge or both than is given, and one just inside the true gap may be missed. The edges' error also passes into the formation energies of charged states, and of those with a shallow or localised carrier.", "The chemical potentials rest on energies at 0 K in r²SCAN, by our DFT code, of the elements, the host and any competing phases, each relaxed within its symmetry and searched for lower magnetic states in small cells. Those phases were picked from lists of known and predicted crystals by earlier calculations and learned potentials' estimates, so one may have been missed. Unmeasured cells that seem to be only the host with a little of the guest weren't counted.", "The potentials depend on a compound of which our lists have no measured structure. If it isn't really so stable, the defect would usually cost less.", "Between the charges +1 and −1 this Cl's Bader charge changes by only 0.05 e, so the carriers that make that difference probably lie mostly on the host's atoms.", "Between the charges −1 and −2 this Cl's Bader charge changes by only 0.01 e, so the carriers that make that difference probably lie mostly on the host's atoms."], "on HSE06": ["Our DFT code then relaxed the perfect cell and five of the defect's structures in HSE06, on the same lattice. The perfect cell's atoms hardly moved. The valence-band top and the gap of 6.60 eV are HSE06's by our DFT code for the crystal's own cell, whose atoms were relaxed likewise, but on a k-mesh and with its symmetry kept. That narrowed the gap by 0.02 eV.", "The study in r²SCAN has these doubts. A charge more negative than −1 would be unusual for this defect, and isn't counted. Its last electrons may be trapped on the host's atoms beside it. Whether a charge more negative than −1 is stable isn't known, since that turns on an energy that this method can't give. The hybrid started only from its structures, so a level beside a charge of −2 isn't settled here either.", "At each structure's end our DFT code searched for a lower electronic state, with the net spin free. The atoms were held in that search, so it can miss a state that is lower only once they have moved. For the states that count it found none more than 0.03 eV lower.", "With r²SCAN, VASP also relaxed the states that are stable or nearly so in a larger supercell, of 160 atoms whose images lie 13.2 Å apart, and corrected them likewise. That changed their energies by 0.00 eV at +1, 0.00 eV at 0, 0.00 eV at −1 and +0.02 eV at −2. HSE06 wasn't run in that cell, and its energies at those charges are given the same changes. Any other charge takes the change of the nearest one that was repeated.", "As the Fermi level rises through the gap, the defect's charge seems to go from +1 to −1, then −2. (+1/−1) lies 4.03 eV above the valence-band top and 2.56 eV below the conduction-band bottom. It takes more than one electron at once (negative U), and there the charge 0 lies 0.98 eV higher. (−1/−2) isn't settled, and came out 6.33 eV above the valence-band top and 0.27 eV below the conduction-band bottom.", "Counting from the valence-band top, the study from r²SCAN's energies, in HSE06's gap of 6.62 eV on r²SCAN's structure, has (+1/−1) at 4.06 eV; (−1/−2) at 6.34 eV. Not all of that study's levels are settled.", "At a charge of +1, it has 2 Si at 2.18 Å, where O had 2 Si at 1.62 Å, and lies 0.6 Å off the site. At a charge of −1, it has 4 Si at 2.42 to 2.94 Å, 1 O at 2.69 Å and 4 N at 2.78 to 2.94 Å, where O had 2 Si at 1.62 Å and 2 N at 2.71 Å, and lies 1.8 Å off the site. At a charge of −2, with one unpaired electron and 50% of the atoms' spin on two Si, it has 4 Si at 2.41 to 2.93 Å, 1 O at 2.67 Å and 3 N at 2.81 to 2.91 Å, where O had 2 Si at 1.62 Å and 2 N at 2.71 Å, and lies 1.9 Å off the site.", "The defect's own relaxation in HSE06 gained 0.01 eV at +1, 0.01 eV at 0, 0.01 eV at −1, 0.02 eV at −2 and 0.02 eV at −3.", "The following capture's numbers are only for information, and aren't settled, since one of its two states isn't counted as stable. At a charge of −2 the defect can capture a hole from the valence-band top, which frees 6.33 eV. The atoms then move, by 1.4 amu^½ Å in mass-weighted distance, and give 0.94 eV to phonons, so the emission peaks at 5.38 eV. Of that relaxation, 0.26 eV is the correction for the cell's size, mostly for the ions' polarisation beyond it. The motion and its forces are only those within the cell. By the forces that set off that motion, the phonons' mean energy is 87 meV, and so the Huang–Rhys factor is 11. That makes the band 0.67 eV wide at half its height in the cold, and 0.70 eV at 300 K. The two states' parabolas cross 7.7 eV up, which is the classical barrier to capture without light. Any error in HSE06's gap passes into these energies.", "That near the conduction-band bottom, and at so high a charge, (−1/−2) may not lie in the gap at all, given the error of the correction for the cell's size.", "HSE06 often makes so wide a gap too narrow, by a few tenths of an eV or, in the widest, by over 2 eV, so levels may lie further from one edge or both than is given, and one just inside the true gap may be missed."], "on DD-RSH-CAM": ["Our DFT code then relaxed the perfect cell and five of the defect's structures in DD-RSH-CAM, on the same lattice. The perfect cell's atoms moved by up to 0.09 Å, which gained 0.27 eV, and the defect's structures were given the same moves beforehand. The valence-band top and the gap of 8.13 eV are DD-RSH-CAM's by our DFT code for the crystal's own cell, whose atoms were relaxed likewise, but on a k-mesh and with its symmetry kept. That narrowed the gap by 0.09 eV. DD-RSH-CAM's share of exact exchange falls from 100% at short range to 31% at long range, which is the inverse of the crystal's electronic permittivity, and is half way between at 0.3 Å.", "The study in r²SCAN has these doubts. A charge more negative than −1 would be unusual for this defect, and isn't counted. Its last electrons may be trapped on the host's atoms beside it. Whether a charge more negative than −1 is stable isn't known, since that turns on an energy that this method can't give. The hybrid started only from its structures, so a level beside a charge of −2 isn't settled here either.", "At each structure's end our DFT code searched for a lower electronic state, with the net spin free. The atoms were held in that search, so it can miss a state that is lower only once they have moved. For the states that count it found none more than 0.03 eV lower.", "With r²SCAN, VASP also relaxed the states that are stable or nearly so in a larger supercell, of 160 atoms whose images lie 13.2 Å apart, and corrected them likewise. That changed their energies by 0.00 eV at +1, 0.00 eV at 0, 0.00 eV at −1 and +0.02 eV at −2. DD-RSH-CAM wasn't run in that cell, and its energies at those charges are given the same changes. Any other charge takes the change of the nearest one that was repeated.", "As the Fermi level rises through the gap, the defect's charge seems to go from +1 to −1, then −2, then −3. (+1/−1) lies 5.24 eV above the valence-band top and 2.89 eV below the conduction-band bottom. It takes more than one electron at once (negative U), and there the charge 0 lies 1.02 eV higher. (−1/−2) isn't settled, and came out 7.46 eV above the valence-band top and 0.67 eV below the conduction-band bottom. (−2/−3) isn't settled, and came out 8.09 eV above the valence-band top and 0.04 eV below the conduction-band bottom.", "Counting from the valence-band top, the study from r²SCAN's energies, in HSE06's gap of 6.6 eV, has (+1/−1) at 4.06 eV; (−1/−2) at 6.34 eV. That puts (+1/−1) 2.55 eV and (−1/−2) 0.27 eV below HSE06's conduction-band bottom. Not all of that study's levels are settled.", "At a charge of +1, it has 2 Si at 2.17 Å, where O had 2 Si at 1.61 Å, and lies 0.6 Å off the site. At a charge of −1, it has 4 Si at 2.45 to 2.95 Å, 1 O at 2.67 Å and 4 N at 2.81 to 2.89 Å, where O had 2 Si at 1.61 Å and 2 N at 2.71 Å, and lies 1.9 Å off the site. At a charge of −2, with one unpaired electron and 51% of the atoms' spin on two Si, it has 3 Si at 2.40 to 2.92 Å, 1 O at 2.70 Å and 3 N at 2.81 to 2.89 Å, where O had 2 Si at 1.61 Å and 2 N at 2.71 Å, and lies 1.9 Å off the site. At a charge of −3, it has 4 Si at 2.44 to 2.91 Å, 1 O at 2.75 Å and 5 N at 2.81 to 2.95 Å, where O had 2 Si at 1.61 Å and 2 N at 2.71 Å, and lies 2.0 Å off the site.", "The defect's own relaxation in DD-RSH-CAM gained 0.05 eV at +1, 0.03 eV at 0, 0.05 eV at −1, 0.10 eV at −2 and 0.09 eV at −3.", "The following capture's numbers are only for information, and aren't settled, since one of its two states isn't counted as stable. At a charge of −2 the defect can capture a hole from the valence-band top, which frees 7.46 eV. The atoms then move, by 1.8 amu^½ Å in mass-weighted distance, and give 1.11 eV to phonons, so the emission peaks at 6.35 eV. Of that relaxation, 0.27 eV is the correction for the cell's size, mostly for the ions' polarisation beyond it. The motion and its forces are only those within the cell. By the forces that set off that motion, the phonons' mean energy is 83 meV, and so the Huang–Rhys factor is 13. That makes the band 0.71 eV wide at half its height in the cold, and 0.74 eV at 300 K. The two states' parabolas cross 9.1 eV up, which is the classical barrier to capture without light. Any error in DD-RSH-CAM's gap passes into these energies.", "That near the conduction-band bottom, and at so high a charge, (−2/−3) may not lie in the gap at all, given the error of the correction for the cell's size.", "In our tests on oxides of Zn, Cd or main-group metals, DD-RSH-CAM's gap was usually wider than the measured one, in nine of them by 0.7 eV on average. So this gap may be too wide, and levels may lie nearer one edge or both than is given.", "At a charge of −3 it has moved so far that it is really an interstitial beside a vacancy."]}, "run_times": ["HSE06 single point, with a search for lower states, in our DFT code (80 atoms): 199 s on 8 vCPUs (AMD EPYC).", "HSE06 relaxation, with a search for lower states, in our DFT code (80 atoms): 94 s on 8 vCPUs (AMD EPYC).", "HSE06 band edges of the host in our DFT code (10 atoms): 11 s on 16 vCPUs (AMD EPYC).", "HSE06 relaxation of the host's own cell in our DFT code (10 atoms): 100 s on 8 vCPUs (Intel Xeon).", "HSE06 band edges of the host in our DFT code (10 atoms): 27 s on 8 vCPUs (Intel Xeon).", "HSE06 relaxation, with a search for lower states, in our DFT code, 5 runs (80 atoms): 12 to 21 s each on one H200.", "DD-RSH-CAM single point, with a search for lower states, in our DFT code (80 atoms): 254 s on 8 vCPUs (AMD EPYC).", "DD-RSH-CAM relaxation, with a search for lower states, in our DFT code (80 atoms): 207 s on 8 vCPUs (AMD EPYC).", "DD-RSH-CAM band edges of the host in our DFT code (10 atoms): 16 s on 16 vCPUs (AMD EPYC).", "DD-RSH-CAM relaxation of the host's own cell in our DFT code (10 atoms): 52 s on 8 vCPUs (AMD EPYC).", "DD-RSH-CAM band edges of the host in our DFT code (10 atoms): 79 s on 8 vCPUs (Intel Xeon).", "DD-RSH-CAM relaxation, with a search for lower states, in our DFT code, 5 runs (80 atoms): 20 to 31 s each on one H200.", "HSE06 single point, with a search for lower states, in our DFT code (80 atoms): 9 s on one H200.", "DD-RSH-CAM single point, with a search for lower states, in our DFT code (80 atoms): 10 s on one H200.", "HSE06 single point of a reference in our DFT code, 2 runs (2 atoms): 6 to 10 s each on 8 vCPUs (AMD EPYC).", "r²SCAN single point, with a search for lower states, in our DFT code, 4 runs (80 atoms): 31 to 46 s each on 8 vCPUs (AMD EPYC).", "r²SCAN single point of a reference in our DFT code, 2 runs (2 atoms): 4 to 9 s each on 8 vCPUs (AMD EPYC).", "G₀W₀ of the host in our DFT code (10 atoms): 10 s on 16 vCPUs (AMD EPYC).", "G₀W₀ of a doped supercell in our DFT code, 2 runs (80 atoms): 52 to 119 s each on 16 vCPUs (AMD EPYC)."]}